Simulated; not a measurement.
{"formula": "NiO2", "space_group": "R-3m", "property": "phonon spectrum", "method": {"name": "harmonic phonons by finite displacements in r²SCAN+U+rVV10", "program": "Our DFT code for the forces and phonopy 4.13 for the interpolation, with our own scripts for the force constants and sums", "known_error": "In our tests of r²SCAN on insulators without moments, the highest optical frequency at Γ, without any longitudinal shift, was typically 1.3% from the measured one (91 crystals) and the entropy at 298 K 1.2% (62), with nine in ten within about 6 and 4%, but one soft polar mode was 30% too low."}, "notes": ["The force constants are from frozen waves at 8 distinct wavevectors, on a superlattice that is at least 10 Å across.", "The LO–TO splitting is from Born charges and ε∞ found by perturbation theory in our DFT code with r²SCAN+U.", "The optical frequencies at Γ are without the shift of the longitudinal modes.", "The sums over the modes are given whether or not the crystal survives to each temperature, and leave out anharmonicity and thermal expansion.", "An instability between the calculated wavevectors could be missed, as could a weak one to a uniform strain.", "The Debye temperature is that of a Debye spectrum with the same mean frequency, and can lie far from the usual one, which rests on the sound waves.", "Wavevectors q are in the reciprocal axes of the conventional cell.", "The remaining notes are on the crystal's structure and ground state.", "In a compound of low-spin Fe, Co or Ni without moments, the gap in r²SCAN+U+rVV10 can be too wide as well as too narrow."], "caution": "Some of these results are doubtful; see the notes after them.", "structure": {"cell": {"a": 2.769, "c": 13.164}, "sites": [["Ni", "3a", 0, 0, 0], ["O", "6c", 0, 0, 0.2616]], "relaxed_in": "r²SCAN+U+rVV10 (U = 2.4 eV on Ni)", "starting_structure": "a calculated one from the Alexandria database"}, "values": {"has_imaginary_modes": false, "highest_frequency_cm-1": 705, "optical_frequencies_at_gamma_cm-1": [545, 545, 602, 602, 605, 693], "highest_longitudinal_frequency_at_gamma_cm-1": 699, "frequencies_at_zone_boundary_cm-1": {"q = (0, 0, 3/2)": [36, 36, 77, 543, 543, 594, 603, 603, 705], "q = (0, 1/2, 1)": [248, 315, 469, 469, 510, 573, 593, 616, 662], "q = (1/2, 0, 1/2)": [259, 313, 469, 478, 513, 565, 591, 611, 660]}, "dispersion_cm-1": {"(ζ, 0, 0)": {"ζ = 0": [0, 0, 0, 545, 545, 602, 605, 693, 699], "ζ = 3/8*": [214, 270, 396, 530, 539, 561, 589, 620, 671], "ζ = 3/4": [122, 192, 286, 550, 575, 577, 602, 625, 673], "ζ = 9/8*": [66, 99, 159, 547, 562, 593, 599, 652, 687], "ζ = 3/2": [248, 315, 469, 469, 510, 573, 593, 616, 662]}, "(ζ, ζ, 0)": {"ζ = 0": [0, 0, 0, 545, 545, 602, 605, 693, 699], "ζ = 1/6*": [138, 234, 316, 557, 569, 571, 614, 621, 660], "ζ = 1/4": [226, 344, 418, 515, 566, 568, 598, 613, 634], "ζ = 1/3*": [258, 420, 421, 527, 529, 552, 607, 616, 631], "ζ = 1/2": [248, 315, 469, 469, 510, 573, 593, 616, 662]}, "(0, 0, ζ)": {"ζ = 0": [0, 0, 0, 545, 545, 602, 602, 605, 698], "ζ = 3/8*": [14, 14, 30, 544, 544, 602, 602, 603, 699], "ζ = 3/4*": [26, 26, 55, 544, 544, 599, 602, 602, 702], "ζ = 9/8*": [34, 34, 71, 543, 543, 595, 603, 603, 704], "ζ = 3/2": [36, 36, 77, 543, 543, 594, 603, 603, 705]}}, "density_of_states": {"bin_width_cm-1": 40, "percent_of_modes": [0, 2, 2, 2, 3, 5, 5, 4, 3, 3, 3, 2, 5, 13, 21, 17, 8, 2]}, "mean_frequency_cm-1": 481, "mean_frequency_by_element_cm-1": {"Ni": 378, "O": 533}, "debye_temperature_of_the_mean_frequency_K": 923, "widest_gap_cm-1": 0, "zero_point_energy_meV_per_atom": 89.5, "vibrational_free_energy_meV_per_atom": {"50 K": 89, "100 K": 89, "200 K": 84, "298 K": 75, "600 K": 15, "1000 K": -117}, "vibrational_entropy_J_per_K_mol_atoms": {"50 K": 0.5, "100 K": 2.0, "200 K": 6.6, "298 K": 11.9, "600 K": 25.5, "1000 K": 37.3}, "isochoric_heat_capacity_J_per_K_mol_atoms": {"50 K": 1.1, "100 K": 3.6, "200 K": 10.6, "298 K": 16.0, "600 K": 22.1, "1000 K": 23.9}, "isochoric_specific_heat_at_298_K_J_per_g_K": 0.529, "mean_on_site_force_constant_N_per_m": {"Ni": 613, "O": 285}, "rms_displacement_along_one_axis_at_298_K_Å": null, "rms_displacement_along_one_axis_at_0_K_Å": null, "rms_displacement_by_axis_at_298_K_Å": null}, "ground_state": {"method": "r²SCAN+U+rVV10", "program": "our DFT code", "energy_above_hull_meV_per_atom": 156, "magnetic_order": "none"}, "repeats": [{"of": "harmonic phonons", "report": ["Where the record gives no value, any figure that this repeat has for it isn't a value either.", "VASP repeated the harmonic phonons with r²SCAN+U+rVV10, on our DFT code's structure, at all its wavevectors. The Born charges and ε∞ are our DFT code's.", "Stability of the harmonic phonons in r²SCAN+U+rVV10: no mode is imaginary at the wavevectors that were calculated. Between them the interpolation dips to 4i cm⁻¹ in a few modes, which is probably its own error. A weak instability to a uniform strain can be missed.", "At Γ the optical modes are at 547 (×2), 603 (×2), 609 and 693 cm⁻¹. That is without the field of a longitudinal wave, with which the highest is 700 cm⁻¹. The whole spectrum's top is 705 cm⁻¹.", "On the zone's boundary, where a wave doubles the cell, the lowest mode at each point is 37 cm⁻¹ at q = (0, 0, 3/2), 248 cm⁻¹ at q = (0, 1/2, 1) and 259 cm⁻¹ at q = (1/2, 0, 1/2). The softest has 65% of its kinetic energy on Ni and 35% on O, and moves the atoms mostly perpendicular to c. Here q is in the reciprocal axes of the conventional cell.", "The spectrum has no gap wider than 6 cm⁻¹.", "The mean frequency is 483 cm⁻¹. By element it is 378 for Ni and 535 for O. At 298 K the root-mean-square displacement along one axis, averaged over all directions, is 0.101 Å for Ni and 0.109 Å for O. No displacement here counts as a value, and each may be far off, since they rest on the longest waves, which the interpolation makes too soft.", "The zero-point energy is 89.8 meV per atom, and the vibrational free energy, with it, is 76 meV per atom at 298 K, 16 at 600 K and −116 at 1000 K. At 298 K the entropy is 11.8 and the heat capacity at constant volume 15.9 J/(K·mol of atoms), which is 64% of 3R. These leave out anharmonicity and thermal expansion.", "For this check both codes moved the atoms by about 0.025 Å, and not the first run's 0.003, so our test by energy that the electrons kept their state is looser. VASP's energy at rest isn't tested, since the codes' energies can't be compared.", "VASP repeated the forces on our DFT code's structure."], "run_times": {"this_calculation": ["Our DFT code, r²SCAN+U+rVV10 single point, 15 runs: from 11 s (3 atoms, 864 k-points) to 20 s (6 atoms, 432 k-points) on 4 vCPUs (Intel Xeon), summing to 4.1 min.", "Our DFT code, r²SCAN+U+rVV10 single point, 12 runs (12 atoms, 216 k-points): 13 to 30 s each on 16 vCPUs (Intel Xeon), summing to 3.6 min.", "phonopy, phonon spectrum and thermal properties from given force constants (3 atoms): 3 s on 4 vCPUs (AMD EPYC)."]}}], "notes_on_the_results": {"notes": ["No mode is imaginary at the wavevectors that were calculated. Between them the interpolation dips to 6i cm⁻¹ in a few modes, which is probably its own error.", "The zone's boundary is listed only where a wave doubles the cell. The softest mode there has 65% of its kinetic energy on Ni and 35% on O, and moves the atoms mostly perpendicular to c.", "The spectrum has no gap wider than 6 cm⁻¹.", "The displacements are unsettled and may be far off, and the sums at 50 to 200 K are less sure than the rest, since they rest on the longest waves, which the interpolation makes too soft.", "The dispersion's lines are in the reciprocal axes of the conventional cell, and run from Γ up to the wave that doubles the primitive cell. A point with * is interpolated, which is least sure for the lowest branches, and can make a real mode imaginary. At ζ = 0 the longitudinal modes have their shift for that direction. Here the interpolation may well make the lowest modes too soft."]}, "run_times": {"this_property": ["Our DFT code, r²SCAN+U+rVV10 single point, 16 runs: from 6 s (3 atoms, 864 k-points) to 19 s (6 atoms, 432 k-points) on 4 vCPUs (AMD EPYC), summing to 3.7 min.", "Our DFT code, r²SCAN+U+rVV10 single point, 12 runs (12 atoms, 216 k-points): 10 to 15 s each on 16 vCPUs (AMD EPYC), summing to 2.3 min.", "Our DFT code, r²SCAN+U DFPT permittivity and Born charges with their ground state (3 atoms, 500 k-points, 600-point k-mesh for the field's response in a reduced basis, 2,048-point k-mesh for the sum of the electric susceptibility): 51 s on 4 vCPUs (AMD EPYC).", "phonopy, phonon spectrum and thermal properties from given force constants (3 atoms): 3 s on 4 vCPUs (Intel Xeon).", "phonopy, phonon density of states from given force constants (3 atoms): 2 s on 4 vCPUs (Intel Xeon).", "phonopy, phonon dispersion from given force constants (3 atoms): 1 s on 4 vCPUs (Intel Xeon).", "Together these used 55 vCPU-minutes."]}}